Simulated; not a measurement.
{"formula": "C18H20CuN6O8", "space_group": "P-1", "property": "band gap", "method": {"name": "HSE06, without phonons or spin–orbit coupling", "program": "dft", "known_error": "In our tests on nine magnetic oxides of copper, HSE06's gap was always wider than the measured one, by 1.4 eV on average."}, "notes": ["The least direct gap is taken within one spin.", "Excitations within a partly filled d shell can absorb light far below this gap.", "Coordinates of k are in the reciprocal axes of the conventional cell.", "The remaining notes are on the crystal's structure and ground state.", "r²SCAN binds monovalent Cu in oxides too weakly against divalent Cu and the metal, by about 0.1 eV for each Cu atom in our test against measurement. So it makes Cu₂O unstable against CuO and Cu, though the real one is stable.", "r²SCAN+rVV10 can choose the wrong magnetic order, or give one to a crystal that really has none."], "caution": "The crystal's structure or ground state is in some doubt; see the notes after the results.", "structure": {"cell": {"a": 6.122, "b": 6.78, "c": 11.851, "alpha": 82.87, "beta": 89.21, "gamma": 71.63}, "sites": [["Cu", "1a", 0, 0, 0], ["C", "2i", 0.0024, 0.7836, 0.4529], ["C", "2i", 0.0457, 0.8761, 0.2477], ["C", "2i", 0.0614, 0.3274, 0.3523], ["C", "2i", 0.148, 0.2426, 0.4618], ["C", "2i", 0.1749, 0.6139, 0.6716], ["C", "2i", 0.2368, 0.7345, 0.4766], ["C", "2i", 0.2833, 0.5142, 0.786], ["C", "2i", 0.3103, 0.0104, 0.7998], ["C", "2i", 0.3198, 0.6492, 0.5854], ["O", "2i", 0.1538, 0.5053, 0.8697], ["O", "2i", 0.2174, 0.2015, 0.0607], ["O", "2i", 0.2811, 0.7382, 0.0178], ["O", "2i", 0.4995, 0.4447, 0.7921], ["N", "2i", 0.0803, 0.1379, 0.6599], ["N", "2i", 0.0945, 0.044, 0.8418], ["N", "2i", 0.3087, 0.0667, 0.6894], ["H", "2i", 0.1009, 0.3041, 0.0996], ["H", "2i", 0.1781, 0.3515, 0.2861], ["H", "2i", 0.2311, 0.8224, 0.2469], ["H", "2i", 0.2381, 0.2864, -0.0091], ["H", "2i", 0.2526, 0.6324, 0.9761], ["H", "2i", 0.3303, 0.1953, 0.4817], ["H", "2i", 0.3539, 0.7624, 0.4118], ["H", "2i", 0.3665, 0.6642, 0.0905], ["H", "2i", 0.4665, 0.9424, 0.8519], ["H", "2i", 0.5011, 0.6075, 0.6061]], "relaxed_in": "r²SCAN+rVV10", "starting_structure": "a measured one from the Crystallography Open Database"}, "values": {"band_gap_eV": 3.8, "gap_type": "indirect", "valence_top_at": "zone-boundary point k = (0.5, 0, −0.5)", "conduction_bottom_at": "zone-boundary point k = (0, 0, 0.5)", "least_direct_gap_eV": 3.83, "least_direct_gap_at": "zone-boundary point k = (0, 0, 0.5)", "sizes_of_the_largest_moments_within_atomic_spheres_μB": {"Cu": 0.78}}, "ground_state": {"method": "r²SCAN+rVV10", "program": "dft", "energy_above_hull_meV_per_atom": 205, "band_gap_eV": 1.41, "magnetic_order": "ferromagnetic", "kind_of_order_is_decided_in_this_method": false}, "notes_on_the_results": {"notes": ["Both edges belong to the minority spin.", "The remaining notes are on the crystal's structure and ground state.", "The magnetic order is undecided, since the lowest states are too close to rank with confidence.", "The gap depends on the order: in r²SCAN+rVV10 and on the same k-points, another state, with opposed spins and no net moment, has a gap that is 0.08 eV wider."]}, "run_times": {"this_property": ["HSE06 single point with band energies (53 atoms, 18 k-points, bands at 6 k-points, spin-polarised): 2.4 min on 16 vCPUs (Intel Xeon)."]}}